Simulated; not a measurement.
{"formula": "Sr4Zr3TiO12", "space_group": "P-1", "property": "large polarons", "method": {"name": "r²SCAN, by Fröhlich's model and Feynman's solution of it, from the band masses, the Born charges and the vibrations at Γ", "program": "dft", "known_error": "In our tests on six simple semiconductors and halides, the electrons' coupling lay within 20% of the value that follows from measurements in five (listed by Devreese, arXiv:cond-mat/0004497) and was half of it in CuCl (whose measured phonon we took from memory), and holes, edges of d or f bands and compounds of Pb, Bi or Po weren't tested."}, "notes": ["Masses are in electron masses, at the polar phonons' energy from each band edge, and α is the Fröhlich coupling. The model leaves out short-range forces, which can trap a carrier whatever its α.", "The remaining notes are on the crystal's structure and ground state.", "In a wide-gap oxide of Ti, V, Nb, Ta, Mo or W, the gap in r²SCAN is typically 0 to 15% below the measured edge of absorption, by our tests."], "values": {"electron_frohlich_coupling": 3.32, "electron_polaron_binding_meV": 248, "electron_polaron_mass_m_e": 2.7, "hole_frohlich_coupling": null, "hole_polaron_binding_meV": null, "hole_polaron_mass_m_e": null, "mean_longitudinal_polar_phonon_meV": 72}, "structure": {"cell": {"a": 5.736, "b": 5.742, "c": 8.138, "alpha": 89.94, "beta": 89.97, "gamma": 89.94}, "sites": [["Sr", "2i", 0.0022, 0.4805, 0.7416], ["Sr", "2i", 0.4975, 0.9778, 0.7421], ["Zr", "1a", 0, 0, 0], ["Zr", "1b", 0, 0, 0.5], ["Zr", "1e", 0.5, 0.5, 0], ["Ti", "1h", 0.5, 0.5, 0.5], ["O", "2i", 0.0636, 0.9849, 0.2511], ["O", "2i", 0.2023, 0.7017, 0.9663], ["O", "2i", 0.2417, 0.7264, 0.5309], ["O", "2i", 0.2735, 0.241, 0.5287], ["O", "2i", 0.2985, 0.2022, 0.9694], ["O", "2i", 0.4424, 0.4916, 0.2592]], "relaxed_in": "r²SCAN", "starting_structure": "a calculated one from the Materials Project"}, "ground_state": {"method": "r²SCAN", "program": "dft", "energy_above_hull_meV_per_atom": 14, "magnetic_order": "none"}, "notes_on_the_results": {"notes": ["ε∞ is 4.54 and ε₀ is 136, and 1/ε∞ − 1/ε₀, as a mean over directions, is 0.212. The longitudinal polar modes that screen most lie between 47 and 90 meV.", "Electrons: the conductivity mass is 0.89, and α uses ⟨√m⟩² = 1.2. Summed over the polar modes, α is 3.32, and with a mean phonon of 71 meV the length √(ħ/2mω) is 6.6 Å. The polaron is bound by 248 meV, and its mass is 2.7. With the band's anisotropy, the coupling adds to the polaron's mass, to first order, as α = 4.61 would in a round band. By direction and band, the masses run from about 0.55 to 41 or more, so one mass stands for them only roughly. Many carriers would lie further from the edge than the band was followed, so the conductivity mass and the polaron's mass are rough.", "Holes: the conductivity mass is 3.4, and α uses ⟨√m⟩² = 4.0. Summed over the polar modes, α is 6.04, and with a mean phonon of 71 meV the length √(ħ/2mω) is 3.6 Å. The polaron is bound by 483 meV, and its mass is 49. With the band's anisotropy, the coupling adds to the polaron's mass, to first order, as α = 7.94 would in a round band. By direction and band, the masses run from about 2.0 to 80 or more, so one mass stands for them only roughly. The polaron's binding and mass are unsure, since so strongly coupled a carrier may well trap itself and hop, which a large polaron's model doesn't describe. Many carriers would lie further from the edge than the band was followed, so the conductivity mass and the polaron's mass are rough. None of these numbers for the holes counts as a value, since in some directions their band turns back short of the energy at which its mass is fitted, so that the fitted masses jump from one direction to the next, and since in r²SCAN another valley, or a flat stretch of the band, lies within 0.05 eV of their edge, and the model leaves that out.", "Each band within 0.12 eV of an edge is calculated out to 0.4 Å⁻¹ from it, and interpolated smoothly between the calculated directions. The conductivity mass is from the carriers' mean squared speed in those bands, by Boltzmann's weights. Their kT is set to two fifths of the phonons' energy, so that a parabolic band's current would be carried at that energy.", "For the coupling and the range of masses, a band is taken as a parabola in each direction, which understates α and the polaron's mass where it flattens further out. Where it doesn't reach the phonons' energy, the parabola is fitted where it comes nearest to that, and is rough. In the coupling, a split-off band counts by its Boltzmann factor at 300 K, or is left out if it's over 0.04 eV away and flat in some direction. A polaron's mass is the conductivity mass times the factor that Feynman's whole solution gives for the ellipsoid that best fits its band."]}, "run_times": {"this_property": ["r²SCAN DFPT Γ-point phonons, permittivity and Born charges with their ground state (20 atoms, 36 k-points, further k-points of its own for the field's response): 3.0 min on 4 vCPUs (Intel Xeon 6975P-C).", "r²SCAN DFPT Γ-point phonons with their ground state (20 atoms, 150 k-points): 2.1 min on 16 vCPUs (AMD EPYC).", "r²SCAN single point with band energies (20 atoms, 36 k-points, bands at 189 k-points): 12 s on 16 vCPUs (Intel Xeon).", "r²SCAN single point with band energies, 3 runs (20 atoms, 36 k-points, bands at 7 k-points): 19 s each on 4 vCPUs (Intel Xeon), summing to 57 s.", "r²SCAN single point with band energies (20 atoms, 36 k-points, bands at 190 k-points): 80 s on 4 vCPUs (Intel Xeon).", "Together these used 58 vCPU-minutes."]}}